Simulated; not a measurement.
{"material": "amorphous Si₆₅Y₃₅ oxide", "family": "silicate glasses and oxynitrides", "design": {"base": "Si", "second": "Y", "second_percent": 35, "third": null, "third_percent": 0, "fourth": null, "fourth_percent": 0, "nitrogen": 0}, "nominal_atomic_percent": {"O": 64.6, "Si": 23.01, "Y": 12.39}, "method": "One cell of this glass, which learned potentials quenched from the melt and DFT then relaxed. One cell's values scatter about the glass's. Springs kept the hot anions from pairing. So fast a quench leaves more disorder than a real glass has, and the composition may really crystallise or unmix. VASP then calculated the cells in r²SCAN+rVV10 at one k-point, without spin. A cell counts as relaxed if no force is over 0.15 eV/Å. A learned potential proposes how the ions follow a strain or a field, and directions in which it slides are pinned. That can leave one cell's modulus a fifth too high. The moduli are Voigt's averages, an upper bound. Neighbours are counted within 1.32 times the cation's usual distance to its three nearest anions, and their means are over the cations. The mean bond length averages each kind of bond's median. The formation energy is from the elements' crystals and molecules, whose runs had their own cutoff and k-meshes, with no correction. The electrons' responses are plain r²SCAN's. The spectrum is of independent electrons on a finer mesh, with the empty bands raised by HSE06's shift. Tauc's line is fitted where α is 30,000 to 200,000 per cm, and no gap is given where it ends well below the cells' lowest transitions. The index is at 633 nm, from ε∞ in a finite field, with that spectrum's dispersion.", "check_against_measurements": {"summary": "Against measurements on dense films and bulk glasses of oxides and oxynitrides, this method's mean error, and its root-mean-square error in a change, were: density 1% low and 5% (45 cases); Young's modulus 18% low and 21% (29 cases); index 1% high and 3% (34 cases); dielectric constant κ 3% low and 37% (76 cases); Tauc gap 13% low and 23% (31 cases, and 1 with no value). Over amorphous materials of all sorts, they were 1% high and 2% for 50 bond lengths, and 1% high and 13% for 53 coordination numbers. No formation energy or thermal conductivity was compared.", "properties": {"density": {"bar": "met", "least_change_taken_as_resolved": "12%"}, "Young's modulus": {"bar": "missed, with an error in a change of 21% (23% among films), against a bar of 11% and 64% for predicting no change", "least_change_taken_as_resolved": "26%"}, "refractive index": {"bar": "missed, with an error in a change of 4.1% among films, against a bar of 3.5% and 19% for predicting no change", "least_change_taken_as_resolved": "7%"}, "dielectric constant κ": {"bar": "missed, with an error in a change of 37% (45% among films), against a bar of 15% and 90% for predicting no change", "least_change_taken_as_resolved": "57%"}, "Tauc gap": {"bar": "missed, with an error in a change of 23%, against a bar of 9% and 39% for predicting no change", "least_change_taken_as_resolved": "26%"}, "mean bond length": {"bar": "missed, with an error in a change of 2.7% among films, against a bar of 2% and 22% for predicting no change", "least_change_taken_as_resolved": "4%"}, "mean coordination number": {"bar": "missed, with an error in a change of 13% (15% among films), against a bar of 10% and 69% for predicting no change", "least_change_taken_as_resolved": "17%"}}}, "atoms_in_the_cell": {"O": 62, "Si": 22, "Y": 12}, "density_g_per_cm3": 3.539, "youngs_modulus_gpa": 88.352, "mean_coordination": 4.971, "mean_bond_length_angstrom": 1.968, "formation_energy_ev_per_atom": -3.282, "static_dielectric_constant": 9.185, "refractive_index": 1.694, "tauc_gap_ev": 6.536, "bulk_modulus_gpa": 74.523, "shear_modulus_gpa": 33.919, "electronic_dielectric_constant": 2.822, "hse06_gap_between_levels_at_gamma_ev": 5.924, "failures": [], "structure_from_the_learned_potential": {"cubic_cell_side_angstrom": 10.803, "positions_angstrom": {"O": [[8.108, 7.258, 6.134], [9.452, 5.652, 1.598], [7.541, 0.953, 4.413], [6.278, 1.911, 7.392], [8.732, 4.809, 5.751], [10.561, 6.581, 10.125], [0.278, 4.108, 7.21], [6.071, 10.426, 6.15], [9.658, 0.511, 9.887], [9.613, 7.579, 4.004], [2.794, 3.237, 9.104], [9.465, 1.857, 6.705], [2.837, 8.939, 5.027], [5.082, 2.97, 0.187], [7.912, 0.003, 8.153], [2.421, 6.717, 6.016], [4.271, 5.663, 8.128], [1.881, 6.496, 8.74], [8.073, 7.514, 0.402], [5.367, 10.405, 8.559], [3.764, 6.265, 10.586], [9.313, 0.63, 2.525], [0.552, 9.851, 1.732], [3.299, 4.368, 4.801], [3.201, 0.753, 5.133], [3.596, 6.726, 3.727], [1.168, 5.265, 3.684], [6.96, 4.38, 8.166], [1.307, 8.679, 10.289], [1.265, 10.431, 6.456], [9.508, 9.448, 5.816], [9.311, 3.483, 9.319], [3.443, 1.754, 2.669], [1.851, 1.406, 10.547], [0.128, 8.423, 8.005], [7.568, 9.808, 10.518], [4.921, 7.754, 5.962], [0.759, 0.198, 3.985], [7.024, 1.926, 1.964], [6.725, 7.717, 8.879], [6.685, 5.979, 2.034], [3.395, 4.839, 2.157], [0.889, 7.106, 1.564], [7.67, 5.048, 10.55], [8.712, 3.091, 3.705], [0.785, 4.426, 0.622], [3.016, 8.73, 1.403], [5.156, 2.379, 4.603], [0.695, 1.738, 8.292], [7.326, 9.074, 4.277], [3.915, 3.242, 6.856], [5.115, 0.457, 0.714], [10.649, 6.405, 6.088], [5.902, 4.576, 5.682], [3.693, 8.307, 8.676], [7.17, 1.593, 10.214], [3.073, 0.506, 8.452], [5.536, 8.372, 0.332], [0.608, 1.869, 1.867], [1.099, 2.189, 5.728], [8.891, 5.917, 8.212], [5.229, 10.715, 3.71]], "Si": [[6.559, 10.455, 4.583], [2.217, 1.717, 9.011], [0.703, 7.565, 9.233], [9.219, 6.06, 6.654], [0.116, 5.887, 0.752], [6.953, 8.316, 10.345], [4.611, 3.654, 5.471], [0.163, 0.463, 2.48], [2.75, 5.265, 3.549], [1.435, 8.606, 1.138], [8.075, 0.31, 9.804], [3.503, 6.75, 9.107], [0.07, 2.579, 6.959], [6.049, 1.729, 0.647], [1.571, 0.708, 5.276], [8.206, 1.704, 3.06], [4.226, 1.199, 3.904], [8.619, 8.375, 4.987], [7.894, 6.04, 1.01], [3.548, 7.507, 5.176], [8.278, 4.655, 9.098], [6.396, 0.33, 7.611]], "Y": [[2.264, 4.824, 7.084], [10.6, 2.418, 10.638], [6.213, 6.475, 7.226], [4.631, 6.832, 1.619], [5.084, 3.388, 8.745], [10.154, 10.532, 7.702], [9.875, 5.278, 3.869], [7.611, 2.976, 5.85], [3.77, 9.812, 6.993], [4.011, 9.852, 10.442], [0.701, 8.299, 5.541], [2.851, 3.017, 1.052]]}}, "structure_relaxed_by_dft": {"cubic_cell_side_angstrom": 10.789, "positions_angstrom": {"O": [[8.11, 7.253, 6.129], [9.441, 5.631, 1.594], [7.538, 0.959, 4.412], [6.272, 1.909, 7.38], [8.721, 4.807, 5.752], [10.533, 6.567, 10.112], [0.263, 4.108, 7.231], [6.081, 10.408, 6.144], [9.661, 0.506, 9.884], [9.608, 7.557, 3.998], [2.784, 3.224, 9.095], [9.438, 1.859, 6.698], [2.83, 8.935, 4.995], [5.079, 2.988, 0.185], [7.907, 0.006, 8.154], [2.438, 6.718, 6.011], [4.265, 5.658, 8.108], [1.87, 6.484, 8.721], [8.068, 7.507, 0.416], [5.363, 10.393, 8.555], [3.749, 6.256, 10.569], [9.294, 0.629, 2.514], [0.537, 9.831, 1.73], [3.291, 4.359, 4.783], [3.202, 0.755, 5.134], [3.6, 6.712, 3.716], [1.161, 5.274, 3.676], [6.952, 4.369, 8.151], [1.297, 8.664, 10.269], [1.265, 10.413, 6.452], [9.494, 9.45, 5.802], [9.294, 3.469, 9.323], [3.432, 1.753, 2.668], [1.856, 1.379, 10.537], [0.11, 8.4, 7.986], [7.558, 9.804, 10.518], [4.928, 7.761, 5.947], [0.76, 0.2, 3.978], [7.005, 1.937, 1.973], [6.736, 7.716, 8.864], [6.677, 5.964, 2.05], [3.382, 4.828, 2.139], [0.886, 7.093, 1.561], [7.645, 5.048, 10.538], [8.71, 3.1, 3.693], [0.791, 4.415, 0.613], [3.009, 8.721, 1.398], [5.158, 2.38, 4.593], [0.688, 1.727, 8.283], [7.318, 9.06, 4.255], [3.904, 3.239, 6.84], [5.095, 0.475, 0.709], [10.659, 6.388, 6.095], [5.889, 4.59, 5.678], [3.683, 8.298, 8.66], [7.169, 1.6, 10.21], [3.068, 0.496, 8.432], [5.527, 8.361, 0.332], [0.607, 1.868, 1.866], [1.094, 2.193, 5.729], [8.88, 5.909, 8.212], [5.226, 10.699, 3.704]], "Si": [[6.557, 10.442, 4.575], [2.211, 1.702, 8.999], [0.69, 7.548, 9.218], [9.223, 6.054, 6.657], [0.117, 5.874, 0.751], [6.95, 8.309, 10.337], [4.606, 3.657, 5.456], [0.159, 0.458, 2.476], [2.744, 5.259, 3.534], [1.427, 8.595, 1.134], [8.075, 0.316, 9.805], [3.492, 6.74, 9.086], [0.058, 2.578, 6.962], [6.041, 1.743, 0.65], [1.57, 0.71, 5.272], [8.197, 1.709, 3.057], [4.222, 1.197, 3.9], [8.612, 8.366, 4.975], [7.884, 6.03, 1.019], [3.557, 7.507, 5.157], [8.263, 4.646, 9.093], [6.393, 0.329, 7.605]], "Y": [[2.251, 4.816, 7.061], [10.592, 2.412, 10.636], [6.211, 6.471, 7.212], [4.629, 6.816, 1.612], [5.07, 3.382, 8.725], [10.138, 10.505, 7.691], [9.852, 5.252, 3.862], [7.598, 2.98, 5.851], [3.769, 9.797, 6.978], [3.998, 9.844, 10.426], [0.711, 8.283, 5.538], [2.857, 3.007, 1.04]]}}, "run_times": ["melt and quench on the learned potential PET-MAD-S 1.6 (with VASP's single points, to correct its pressure), 6 runs (96 to 99 atoms): 3,608 to 5,957 s each on 4 vCPUs (AMD EPYC, Intel Xeon).", "r²SCAN+rVV10 relaxation in VASP, 6 runs (96 to 99 atoms): 372 to 734 s each on 16 vCPUs (AMD EPYC, Intel Xeon).", "r²SCAN response to a field in VASP, 4 runs (96 to 99 atoms): 1,043 to 3,424 s each on 16 vCPUs (AMD EPYC).", "r²SCAN+rVV10 force constants in VASP, 4 runs (96 to 99 atoms): 418 to 922 s each on 16 vCPUs (AMD EPYC, Intel Xeon).", "r²SCAN+rVV10 elastic constants in VASP, 4 runs (96 to 99 atoms): 927 to 1,111 s each on 16 vCPUs (AMD EPYC).", "HSE06 levels in VASP, 4 runs (96 to 99 atoms): 208 to 269 s each on 16 vCPUs (AMD EPYC).", "r²SCAN optical spectrum in VASP, 4 runs (96 to 99 atoms): 512 to 789 s each on 16 vCPUs (AMD EPYC, Intel Xeon).", "r²SCAN+rVV10 elastic constants in VASP, with no result, 2 runs: 712 to 899 s each on 16 vCPUs (AMD EPYC, Intel Xeon)."]}